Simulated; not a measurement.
{"formula": "NiC4O4·4H2O", "space_group": "C2/c", "property": "altermagnetism and spin splitting", "method": {"name": "r²SCAN+U+rVV10 (U = 2.4 eV on Ni)", "program": "dft", "known_error": "Its classing of a given order agreed with a second analysis for all 137 antiferromagnets in our tests, and r²SCAN overstated the largest splitting by 40% in the one metal that we set against photoemission (Yang et al., arXiv:2405.12575)."}, "notes": ["These values belong to the calculated collinear order, which may well not be the real one, and another order would have others.", "A mean splitting is over a k-mesh with points where symmetry allows no splitting, which in our tests made it typically 5% too low, and can hide most of a small one.", "The remaining notes are on the crystal's structure and ground state.", "In our tests on oxides of divalent Mn or Ni, the gap in r²SCAN with a U was mostly too narrow, by up to 1.8 eV.", "r²SCAN+U+rVV10 can choose the wrong magnetic order, or give one to a crystal that really has none."], "caution": "Some of these results are doubtful; see the notes after them.", "values": {"is_altermagnet": true, "largest_spin_moment_within_a_sphere_μB": 1.74, "wave_type": "d", "mean_splitting_in_the_top_1_eV_of_filled_states_eV": 0.051, "mean_splitting_in_the_bottom_1_eV_of_empty_states_eV": 0.003, "largest_splitting_in_those_filled_states_eV": 0.381, "is_clearly_below_other_sorts_of_order": false, "best_other_order_less_best_altermagnet_meV_per_magnetic_atom": -0.1}, "structure": {"cell": {"a": 8.693, "b": 13.301, "c": 6.556, "beta": 98.76}, "sites": [["Ni", "4c", 0.25, 0.25, 0], ["H", "8f", 0.0992, 0.2491, 0.616], ["H", "8f", 0.138, 0.1273, 0.2426], ["H", "8f", 0.1477, 0.0664, 0.0445], ["H", "8f", 0.2054, 0.1525, 0.6265], ["C", "8f", 0.0259, 0.4242, 0.9954], ["C", "8f", 0.1169, 0.4824, 0.5043], ["O", "8f", 0.0513, 0.3318, 0.9892], ["O", "8f", 0.1182, 0.133, 0.0932], ["O", "8f", 0.1888, 0.2156, 0.6962], ["O", "8f", 0.2572, 0.4598, 0.508]], "relaxed_in": "r²SCAN+U+rVV10 (U = 2.4 eV on Ni)", "starting_structure": "a measured one from the Crystallography Open Database"}, "ground_state": {"method": "r²SCAN+U+rVV10", "program": "dft", "energy_above_hull_meV_per_atom": 147, "magnetic_order": "antiferromagnetic", "kind_of_order_is_decided_in_this_method": false}, "notes_on_the_results": {"notes": ["In the calculated order, spins are opposed in all of the Ni–Ni pairs at 5.03 Å and in all at 5.83 Å. The real crystal's pattern can be another.", "It is an altermagnet, of d-wave type. No translation or inversion takes one spin's atoms to the other's, but a twofold rotation does. So the two spins' bands are split, with a sign that changes across two surfaces through Γ. Of the orders that were searched, the best that isn't an altermagnet lies within 0.5 meV per Ni of it, which is too close to rank. That compares the best order of each sort on the structure and k-points of the search's rougher runs, and so leaves out what each gains by relaxing. An order that alternates from cell to cell is no altermagnet. For each of the 5 distinct ways to double the cell, the one that is most like this order was also run, with no atom moved from this order's own relaxed structure. The lowest of those, which alternates across the (010) planes, lies within 0.5 meV per Ni of it, which is too close to rank. The energy that is given for the best other order counts the lowest of the doubled cells too.", "The splittings leave out spin–orbit coupling, and are between each band and the same band of the other spin at its k-point. The largest splitting found in the top 1 eV of the filled states is 0.38 eV, between −0.46 and −0.08 eV from the valence top, at the zone-boundary point k = (0.5, 0.5, 0). Bands are paired in order of energy, which understates a splitting where they cross. Here k is in the reciprocal axes of the conventional cell.", "The remaining notes are on the crystal's structure and ground state.", "The magnetic order is undecided, since the lowest states are too close to rank with confidence."]}, "run_times": {"this_property": ["r²SCAN+U+rVV10 single point, 6 runs (spin-polarised): from 25 s (42 atoms, 64 k-points) to 52 s (84 atoms, 32 k-points) on 16 vCPUs (AMD EPYC), summing to 3.8 min."]}}